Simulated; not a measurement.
{"formula": "KCe2InBr8", "space_group": "P2/m", "property": "band gap", "method": {"name": "HSE06, without phonons or spin–orbit coupling", "program": "dft", "known_error": "We have no test on such magnets, and in our tests on 44 magnetic insulators of 3d metals HSE06 missed the measured gap by 0.7 eV on average."}, "notes": ["HSE06 with spin–orbit coupling isn't set up here for magnets.", "Spin–orbit coupling, which is left out, splits a partly filled f shell, and may change this gap markedly.", "Coordinates of k are in the reciprocal axes of the conventional cell.", "The remaining notes are on the crystal's structure and ground state.", "r²SCAN+U can choose the wrong magnetic order, or give one to a crystal that really has none."], "caution": "The crystal's structure or ground state is in some doubt; see the notes after the results.", "values": {"band_gap_eV": 3.36, "gap_type": "indirect", "valence_top_at": "zone-boundary point k = (0.5, 0.5, 0)", "conduction_bottom_at": "zone-boundary point k = (0, 0, 0.5)", "least_direct_gap_eV": 3.4, "least_direct_gap_at": "zone-boundary point k = (0.5, 0.5, 0)", "band_gap_with_spin_orbit_eV": null, "sizes_of_the_largest_moments_within_atomic_spheres_μB": {"Ce": 0.99}}, "structure": {"cell": {"a": 7.106, "b": 9.066, "c": 7.423, "beta": 92.43}, "sites": [["K", "1a", 0, 0, 0], ["Ce", "2l", 0.5, 0.2504, 0.5], ["In", "1b", 0, 0.5, 0], ["Br", "2m", 0.2722, 0, 0.635], ["Br", "2n", 0.271, 0.5, 0.6332], ["Br", "4o", 0.2737, 0.2505, 0.1724]], "relaxed_in": "r²SCAN+U (U = 1 eV on Ce)", "starting_structure": "a calculated one from the Alexandria database"}, "ground_state": {"method": "r²SCAN+U", "program": "dft", "energy_above_hull_meV_per_atom": 64, "band_gap_eV": 1.91, "magnetic_order": "antiferromagnetic", "kind_of_order_is_decided_in_this_method": false}, "notes_on_the_results": {"notes": ["HSE06 was started in more than one way, since it can stay in whichever state of an open shell it begins with.", "The run that is given began from a filling of the orbitals that a search in PBEsol+U had found, with a U on the d or f orbitals in its semilocal first stage alone.", "It ends 26 meV per atom below the state that HSE06 reaches from r²SCAN+U's moments alone, on the same structure.", "The remaining notes are on the crystal's structure and ground state.", "The magnetic order is undecided, since the lowest states are too close to rank with confidence.", "The gap depends on the order: in r²SCAN+U and on the same k-points, another state, with a net moment of 2.0 μB per formula unit, has a gap that is 0.05 eV narrower."]}, "run_times": {"this_property": ["HSE06 single point with band energies, 2 runs (12 atoms, 16 k-points, bands at 4 k-points, spin-polarised): 8.7 to 9.4 min each on 16 vCPUs (Intel Xeon).", "PBEsol+U single point (12 atoms, 8 k-points, spin-polarised): 26 s on 4 vCPUs (Intel Xeon).", "PBEsol+U single point (12 atoms, 8 k-points, spin-polarised): 11 s on 16 vCPUs (Intel Xeon).", "PBEsol+U search for the lowest filling of the orbitals (12 atoms, 8 k-points, spin-polarised, light settings): 75 s on 4 vCPUs (Intel Xeon).", "Together these used 5.0 vCPU-hours."]}}